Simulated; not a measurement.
{"property": "formation energy and charge levels of a defect in a 2D semiconductor or insulator", "host": "monolayer GaSe (GaSe type)", "formula": "GaSe", "defect": "O on a site of Se", "symbol": "O_Se", "series": ["Atoms on a site of Se, in monolayer GaSe, with what is put in changing", "Monolayers with O on the site of an anion, with the host changing"], "method": "Plane-wave PAW DFT in our DFT code, on a free-standing monolayer that repeats only in its plane, with no symmetry and no vibrations. r²SCAN+rVV10 made 75 rough relaxations in a cell of 48 sites at one k-point, from different sites, remade bonds, random moves and net spins, and from the lowest neutral shapes among 120 relaxations in the learned potential PET-MAD and in another. r²SCAN+rVV10 relaxed the lowest few at each charge in the main cell of 144 sites at Γ, and HSE06, which has no dispersion here, relaxed the lowest few of those, and each charge's shape at the next. r²SCAN+rVV10 also tried HSE06's lowest. rev-vdW-DF2 relaxed only r²SCAN+rVV10's lowest, or failing that HSE06's. Each of these three functionals has its own lattice, which is held. Forces were brought under 0.025 eV/Å. The charges from −2 to +2 were tried. The screened hybrid is a single point on HSE06's structure. It is r²SCAN with a share of exact exchange that follows the sheet's calculated screening, from 13% at short range to 100% at long range. Spin–orbit coupling is only in the values that name it, which are single points with any moment along the normal. Each listed charge's lowest state in the main cell was tested by our DFT code's search for lower electronic states. A charged cell is corrected to a lone defect by our own form of the dielectric-slab correction (after Komsa and others, Phys. Rev. X 4, 031044), with r²SCAN+rVV10's static polarisabilities and the far atoms' potentials.", "lab_check_and_known_error": "This kind missed its lab check for levels, sites and ionisation energies, and passed it for the type of doping. The levels were measured by tunnelling in Mo and W dichalcogenides on substrates, while these sheets are free, and are themselves uncertain by 0.1 to 0.35 eV. With spin–orbit shifts added, HSE06's one-electron levels missed 21 measured depths by 0.30 eV on average (14% of the gap, against a mark of 10%), mostly by being shallower, and ordered 87% of clearly different pairs rightly. Its charge transition levels missed 12 by 0.29 eV (15%), the screened hybrid's by 0.27 (14%), and both ordered only 55% rightly. HSE06 had the measured type of doping in 24 of 26 cases, and the site, shape or spin in 10 of 14, some of them measured on thicker crystals, and two hosts' ionisation energies missed by 3% on average. Before doubtful measurements were set aside those were 25 of 29, 10 of 15 and, for three hosts, 6%. No formation energy was checked against a measurement. In r²SCAN+rVV10, and mostly in Mo and W dichalcogenides, a cell about twice as large moved formation energies and levels by 0.02 eV on average (under 1% of the mean energy or gap), though a shallow carrier's can move by 0.2. In that functional VASP repeated 49 formation energies to 0.02 eV on average (0.7% of their mean size), and 99 levels to under 0.01 eV (0.3% of the gap). In 59 cases from across this kind, a search with three times the starts found an HSE06 state that was over 0.1 eV lower (4% of a typical gap) at 10 of 195 charges, by up to 0.85 eV, though at none in a Mo or W dichalcogenide.", "definitions": "A defect counts as named while its guests stay near their sites and no other atom leaves its own by most of a bond. Other defects of the same atoms, such as swaps, weren't searched in full. Charge transition levels are thermodynamic, between the lowest shapes and spins found at each charge, and include the weakly screened energy of charging a sheet in vacuum. Of the band gaps, only the screened hybrid's and G₀W₀'s have that energy too, so a level just beyond another method's edge (a negative depth) can be inside a free sheet's gap. The screened hybrid's depths can be a few tenths of an eV too large, as its gap is mostly wider than G₀W₀'s and lacks spin–orbit coupling. A substrate or a dielectric would narrow the gap, and make donors and acceptors shallower. A carrier spreads over the cell if its mean weight on the outer half of the atoms is over 60% of that on all. A charge that is only such a carrier isn't counted, and a method that doesn't hold a charge has no value for its levels. A defect that is positive at mid-gap acts as a donor, and one that is negative as an acceptor, while a neutral one may still be a deep trap. There two charges are given where a level lies within 0.1 eV, and a neutral defect's spread carrier counts as given up. The screening length is 2π times the in-plane polarisability. One-electron levels are Kohn–Sham eigenvalues above that method's valence band, aligned by the far atoms with no charge correction. They're among the ten bands on either side of the last filled one, less those that spread over the cell. Without spin or spin–orbit coupling each holds two electrons. HSE06's solid reservoirs have r²SCAN+rVV10's cells, which are scaled to its own minimum unless they hold layers, chains or molecules. In a limit that is rich in one of the host's elements, the monolayer sets the other's, and no further compound is considered. A method in which the monolayer is unstable against its elements has no such limits. Heights count from the bent sheet, and nearest atoms are in Å from the defect's middle, with z along the normal. Moments are Hirshfeld's. A small v is a vacancy.", "notes": ["In r²SCAN+rVV10 the level to the charge +2 lies well inside the valence band, and isn't listed.", "At the charge +1, r²SCAN+rVV10 didn't hold a further hole at the defect."], "host_values": {"lattice_constants_Å": {"HSE06": [3.776], "r²SCAN+rVV10": [3.751], "rev-vdW-DF2": [3.793]}, "bonds_in_HSE06_Å": {"Ga–Ga": [2.46], "Ga–Se": [2.47]}, "band_gap_eV": {"HSE06": 2.85, "screened hybrid": 3.74, "r²SCAN+rVV10": 2.59, "rev-vdW-DF2": 1.86, "r²SCAN+rVV10 with spin–orbit coupling": 2.57, "G₀W₀ from r²SCAN, on HSE06's structure": 3.68}, "valence_band_from_the_vacuum_eV": {"HSE06": -6.31, "screened hybrid": -6.79, "r²SCAN+rVV10": -6.08, "rev-vdW-DF2": -6.02, "r²SCAN+rVV10 with spin–orbit coupling": -6.06}, "static_screening_length_in_r²SCAN+rVV10_Å": 37.5, "carriers_trapped_by_the_perfect_sheet": {"about": "In the same cells and methods, the sheet with no defect was searched for a pair of holes or of electrons that traps itself, from joined atoms and broken bonds, and in HSE06 for a single carrier, from a few distortions. A positive depth means that they are lower trapped than in the band, and a negative one that the state is metastable. No barrier to trapping was calculated, and none of this was checked against a measurement.", "states": [{"carriers": "two electrons", "structure_in_HSE06": "One Ga lies 0.44 Å inwards and 0.91 Å sideways from a site of Ga, with 2 Ga at 2.42 and 2.65 Å and 2 Se at 2.49 Å. From it, that site's other neighbours are 1 Se at 3.48 Å. One Ga lies 0.45 Å inwards and 0.92 Å sideways from a site of Ga, with 2 Ga at 2.42 and 2.65 Å and 2 Se at 2.48 and 2.50 Å. From it, that site's other neighbours are 1 Se at 3.50 Å. Those two sites are 4.51 Å apart.", "transition": "(0/-2)", "below_the_conduction_band_eV": {"HSE06": -0.55, "screened hybrid": -0.11, "r²SCAN+rVV10": -0.57}}, {"carriers": "a hole", "structure_in_HSE06": "No bond is made or broken. The largest moment is 0.08 μB, on Se.", "transition": "(+1/0)", "above_the_valence_band_eV": {"HSE06": -0.27, "screened hybrid": 0.17}}, {"carriers": "two holes", "structure_in_HSE06": "Of the host's atoms, these have drawn apart: Ga–Ga from 2.46 to 4.26 Å.", "transition": "(+2/0)", "above_the_valence_band_eV": {"HSE06": -0.57, "screened hybrid": -0.21, "r²SCAN+rVV10": -0.91}}]}, "formation_energy_eV_per_formula_unit": {"HSE06": -1.42, "r²SCAN+rVV10": -1.26, "rev-vdW-DF2": -1.06}}, "formation_energy_when_neutral_eV": {"from O₂ gas and solid Se (P3_121)": {"HSE06": -1.05, "r²SCAN+rVV10": -1.39, "rev-vdW-DF2": -1.46}, "on the two limits": "They are lower bounds, since a guest's own compounds with the host's elements may form first, which can raise them by several eV.", "Ga-rich, with O from O₂ gas": {"HSE06": -2.47, "r²SCAN+rVV10": -2.65, "rev-vdW-DF2": -2.51}, "Se-rich, with O from O₂ gas": {"HSE06": -1.05, "r²SCAN+rVV10": -1.39, "rev-vdW-DF2": -1.46}}, "charge_with_the_Fermi_level_at_mid_gap": {"HSE06": "0", "screened hybrid": "0", "r²SCAN+rVV10": "0", "rev-vdW-DF2": "0"}, "charges_stable_within_the_gap": {"HSE06": [0], "screened hybrid": [0, -1]}, "charge_transition_levels": [{"transition": "(0/-1)", "caution": "Some of these results are doubtful; see the notes after them.", "from_the_vacuum_eV": {"HSE06": -3.38, "screened hybrid": -3.37, "r²SCAN+rVV10": -3.43, "r²SCAN+rVV10 with spin–orbit coupling": -3.43}, "above_the_valence_band_eV": {"HSE06": 2.93, "screened hybrid": 3.42, "r²SCAN+rVV10": 2.65, "r²SCAN+rVV10 with spin–orbit coupling": 2.63}, "below_the_conduction_band_eV": {"HSE06": -0.08, "screened hybrid": 0.32, "r²SCAN+rVV10": -0.06, "r²SCAN+rVV10 with spin–orbit coupling": -0.06}, "notes_on_the_results": {"caution": ["The defect overlaps its images, so this value depends on the cell's size. In r²SCAN+rVV10 it moves by +0.17 eV from Γ to the zone's boundary."]}}, {"transition": "(-1/-2)", "caution": "Some of these results are doubtful; see the notes after them.", "from_the_vacuum_eV": {"HSE06": -2.77, "screened hybrid": -2.9, "r²SCAN+rVV10": -2.71, "r²SCAN+rVV10 with spin–orbit coupling": -2.71}, "above_the_valence_band_eV": {"HSE06": 3.54, "screened hybrid": 3.89, "r²SCAN+rVV10": 3.38, "r²SCAN+rVV10 with spin–orbit coupling": 3.35}, "below_the_conduction_band_eV": {"HSE06": -0.7, "screened hybrid": -0.15, "r²SCAN+rVV10": -0.79, "r²SCAN+rVV10 with spin–orbit coupling": -0.78}, "notes_on_the_results": {"caution": ["The defect overlaps its images, so this value depends on the cell's size. In r²SCAN+rVV10 it moves by -0.14 eV from Γ to the zone's boundary. In HSE06 and the screened hybrid the perfect sheet's own level for trapped electrons is deeper than this one or within 0.2 eV of it, so in this step the defect holds them little better, if at all."]}}], "agreement_of_the_methods": "HSE06, r²SCAN+rVV10 and rev-vdW-DF2 agree on the sign of the formation energy from the elements, and span 0.41 eV, or 28% of the largest. HSE06, screened hybrid, r²SCAN+rVV10 and rev-vdW-DF2 agree on its charge at mid-gap. From the vacuum, the 3 functionals' (0/-1) levels span 0.06 eV, or 2% of HSE06's gap. From the vacuum, the 3 functionals' (-1/-2) levels span 0.19 eV, or 7% of HSE06's gap.", "states": [{"charge": 0, "method": "HSE06", "net_spin_μB": 0, "structure": "One O lies 0.71 Å inwards from a site of Se, with 3 Ga at 1.96 Å. Around a taken site of Se, Ga–Ga has closed from 3.78 to 3.29 Å (×3).", "Bader_charges_e": ["O -1.31"], "one_electron_levels_in_the_gap_eV": {"HSE06": ["0.00 (×2): filled, 64% on Se, 36% on Ga", "2.66: empty, 50% on Ga, 46% on Se"], "r²SCAN+rVV10 with spin–orbit coupling": ["2.31 (×2): empty"]}, "nearest_atoms": ["O 0.00 0.00 1.55", "Ga -1.64 0.95 1.06", "Ga 0.00 -1.90 1.07", "Ga 1.65 0.95 1.06", "Se -1.81 3.13 2.27", "Se -3.62 0.00 2.27", "Se 1.81 -3.13 2.27", "Se 3.62 0.00 2.27", "Se -1.81 -3.13 2.27", "Se 1.81 3.14 2.27", "Ga 0.00 -2.12 -1.39", "Ga -1.83 1.06 -1.39", "Ga 1.83 1.06 -1.40"]}, {"charge": -1, "method": "HSE06", "net_spin_μB": 1, "structure": "One O lies 0.67 Å inwards from a site of Se, with 3 Ga at 1.96 Å. Around a taken site of Se, Ga–Ga has closed from 3.78 to 3.27 Å (×3).", "largest_moments_μB": ["Ga 0.06", "Ga 0.06", "Ga 0.06"], "Bader_charges_e": ["O -1.31"], "one_electron_levels_in_the_gap_eV": {"HSE06": ["0.01 (×2): up, filled, 64% on Se, 36% on Ga", "2.53: up, filled, 52% on Ga, 43% on Se, 5% on O", "0.02 (×3): down, filled, 63% on Se, 36% on Ga"], "r²SCAN+rVV10 with spin–orbit coupling": ["0.01 (×6): filled", "2.28: filled", "2.38: empty"]}, "charge_correction_eV": 0.71, "nearest_atoms": ["O 0.00 0.00 1.62", "Ga -1.64 0.94 1.13", "Ga 0.00 -1.89 1.13", "Ga 1.64 0.94 1.13", "Se -1.82 3.15 2.30", "Se 1.82 -3.15 2.30", "Se 3.64 0.00 2.30", "Se 1.82 3.15 2.30", "Se -3.64 0.00 2.30", "Se -1.82 -3.16 2.30", "Ga -1.85 1.07 -1.34", "Ga 0.00 -2.13 -1.34", "Ga 1.85 1.07 -1.34"]}, {"charge": -2, "method": "HSE06", "net_spin_μB": 0, "structure": "One Ga lies 1.13 Å sideways from a site of Ga, with 1 O at 1.81 Å, 2 Ga at 2.50 Å and 1 Se at 2.64 Å. From it, that site's other neighbours are 1 Se at 3.42 Å. One O lies 0.19 Å inwards and 0.89 Å sideways from a site of Se, with 2 Ga at 1.79 and 1.81 Å. From it, that site's other neighbours are 1 Ga at 3.26 Å. Those two sites are 2.46 Å apart. The sheet bends by 0.2 Å across the cell.", "Bader_charges_e": ["Ga +0.90", "O -1.28"], "one_electron_levels_in_the_gap_eV": {"HSE06": ["0.06: filled, 69% on Se, 27% on Ga", "0.14: filled, 59% on Se, 33% on Ga, 8% on O", "0.20: filled, 64% on Se, 35% on Ga", "0.38: filled, 67% on Se, 29% on Ga", "1.20: filled, 59% on Ga, 33% on Se, 8% on O"], "r²SCAN+rVV10 with spin–orbit coupling": ["0.11 (×2): filled", "0.17 (×2): filled", "0.21 (×2): filled", "0.45 (×2): filled", "1.19 (×2): filled"]}, "charge_correction_eV": 2.94, "nearest_atoms": ["Ga -0.34 0.47 1.29", "O -0.45 -1.08 2.23", "Ga -0.90 -2.57 1.34", "Ga 0.63 0.55 -1.01", "Se 0.60 2.67 2.42", "Ga -2.81 0.85 1.08", "Se 2.69 -0.51 2.53", "Se 0.86 -3.88 2.46", "Ga -1.15 3.90 1.26", "Ga 2.53 3.72 1.32", "Ga 2.68 -2.60 1.39", "Se -4.68 -0.39 2.29", "Se -2.93 -3.70 2.38", "Ga 4.49 0.50 1.38", "Ga -1.10 -2.59 -1.14"], "next_states_found": [{"higher_by_eV": {"HSE06": 0.11}, "net_spin_μB": 0, "structure": "One O lies 0.64 Å inwards from a site of Se, with 3 Ga at 1.95 Å. Around a taken site of Se, Ga–Ga has closed from 3.78 to 3.26 Å (×3)."}]}], "run_times": ["r²SCAN+rVV10 single point in our DFT code (48 atoms): 17 s on 4 vCPUs (AMD EPYC).", "r²SCAN+rVV10 rough relaxations of the search, up to eight in turn, in our DFT code, 17 runs (48 atoms): 39 to 1,589 s each on 4 vCPUs (AMD EPYC, Intel Xeon).", "relaxations with a learned potential, and not DFT (48 atoms): 12 s on one shared H100.", "relaxations with the learned potential PET-MAD, and not DFT (48 atoms): 77 s on 16 vCPUs (AMD EPYC).", "r²SCAN+rVV10 single point in our DFT code, 5 runs (144 atoms): 81 to 237 s each on 16 vCPUs (AMD EPYC, Intel Xeon).", "r²SCAN+rVV10 relaxation in our DFT code, 9 runs (144 atoms): 149 to 1,781 s each on 16 vCPUs (AMD EPYC, Intel Xeon).", "HSE06 single point in our DFT code (144 atoms): 18 s on one H200.", "HSE06 relaxation in our DFT code, 3 runs (144 atoms): 19 to 31 s each on one H200.", "HSE06 relaxation in our DFT code, 3 runs (144 atoms): 611 to 2,638 s each on 16 vCPUs (AMD EPYC, Intel Xeon).", "HSE06 search for a lower electronic state in our DFT code (144 atoms): 74 s on one H100.", "r²SCAN+rVV10 search for a lower electronic state in our DFT code, in which at least one calculation stopped for want of memory, 3 runs (144 atoms): 215 to 317 s each on 16 vCPUs (AMD EPYC, Intel Xeon).", "r²SCAN+rVV10 search for a lower electronic state in our DFT code (144 atoms): 22 s on one H200.", "screened hybrid single point in our DFT code (144 atoms): 58 s on one H200.", "screened hybrid single point with a search for a lower electronic state in our DFT code, 2 runs (144 atoms): 72 to 197 s each on one H200.", "rev-vdW-DF2 single point in our DFT code (144 atoms): 75 s on 16 vCPUs (AMD EPYC).", "rev-vdW-DF2 relaxation with a search for a lower electronic state in our DFT code, 3 runs (144 atoms): 115 to 474 s each on 16 vCPUs (AMD EPYC, Intel Xeon).", "r²SCAN+rVV10 spin–orbit single point in our DFT code (144 atoms): 21 s on one H200.", "r²SCAN+rVV10 spin–orbit single point with a search for a lower electronic state in our DFT code, 2 runs (144 atoms): 16 to 54 s each on one H200.", "HSE06 search for a lower electronic state in our DFT code (144 atoms): 59 s on one H200.", "r²SCAN+rVV10 search for a lower electronic state in our DFT code (144 atoms): 614 s on 16 vCPUs (AMD EPYC).", "HSE06 search for a lower electronic state in our DFT code, in which at least one calculation stopped for want of memory (144 atoms): 1,771 s on 32 vCPUs (AMD EPYC).", "HSE06 search for a lower electronic state in our DFT code (144 atoms): 1,412 s on 60 vCPUs (AMD EPYC).", "r²SCAN+rVV10 search for a lower electronic state in our DFT code, 2 runs (144 atoms): 19 to 20 s each on one H100.", "screened hybrid single point with a search for a lower electronic state in our DFT code (144 atoms): 96 s on one H100.", "r²SCAN+rVV10 spin–orbit single point with a search for a lower electronic state in our DFT code (144 atoms): 22 s on one H100."]}